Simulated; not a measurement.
{"formula": "LiF", "space_group": "Fm-3m", "property": "sound speeds, the Debye temperature, and rough estimates of the thermal conductivity", "method": {"name": "Christoffel's equation for sound, starting from the crystal as relaxed in rev-vdW-DF2", "program": "VASP 6.6.1", "run_in": "rev-vdW-DF2", "by_quantity": ["Debye temperature, longitudinal speed of sound, transverse speed of sound: rev-vdW-DF2, from the elastic constants"], "in_general": "The elastic constants, from strained cells in the ground state's own method, give the speeds and the Debye temperature. Cahill's model gives the conductivity of a glass, and Slack's formula a rough one for the crystal, with no scattering calculated and the anharmonicity guessed from Poisson's ratio. In our test on 51 measured crystals, with r²SCAN's elastic constants, Slack's was typically off by a factor of 2.6, either way. The ground state's own program gives the stresses. Our own scripts fit the elastic constants to them, and apply the published formulas."}, "structure": {"cell": {"a": 4.033}, "sites": [["Li", "4a", 0, 0, 0], ["F", "4b", 0.5, 0.5, 0.5]], "relaxed_in": "rev-vdW-DF2", "starting_structure": "a measured one from the Crystallography Open Database"}, "values": {"longitudinal_sound_speed_of_a_polycrystal_in_km/s": 7.29, "shear_sound_speed_of_a_polycrystal_in_km/s": 4.44, "Debye_mean_of_the_sound_speeds_in_km/s": 4.89, "highest_sound_speed_in_any_direction_in_km/s": 7.64, "lowest_sound_speed_in_any_direction_in_km/s": 3.87, "acoustic_impedance_of_a_polycrystal_in_MRayl": 19.1, "Debye_temperature_from_the_elastic_constants_in_K": 721, "least_lattice_thermal_conductivity_at_300_K_by_Cahill's_model_in_W/(m_K)": 1.64, "lattice_thermal_conductivity_at_300_K_by_Slack's_formula_in_W/(m_K)": 40.0}, "notes_on_the_results": {"notes": ["Sound, from the elastic constants by VASP's rev-vdW-DF2: in a polycrystal 7.29 km/s lengthwise and 4.44 in shear, from a bulk modulus of 70.3 GPa, a shear modulus of 51.9 GPa and a density of 2.63 g/cm³. Its acoustic impedance is 19.1 MRayl.", "The three waves' speeds in km/s are 6.84, 4.87 and 4.87 along a. Over all directions they range from 3.87 to 7.64.", "Debye temperature: 721 K, from a mean speed of 4.89 km/s, which is over the single crystal's directions and weights the slowest waves most.", "Cahill's model gives 1.64 W/(m K) at 300 K for the conductivity that its lattice would have as a glass, which is roughly the least that it could have.", "Slack's formula gives 40 W/(m K) at 300 K, for 2 atoms in the primitive cell and a Grüneisen parameter of 1.30, which is only guessed from Poisson's ratio, 0.20. No scattering of phonons was calculated."]}, "run_times": {"this_calculation": ["The learned potential PET-OMat, finite-difference Hessian to precondition DFT's relaxation, 2 runs (2 atoms): 1 s each on 4 vCPUs (Intel Xeon).", "VASP, rev-vdW-DF2 relaxation in a fixed cell for the elastic constants, 2 runs (2 atoms, 10×10×10 k-mesh, 1 step): 12 to 15 s each on 16 vCPUs (AMD EPYC).", "Together these used 7.3 vCPU-minutes."]}}